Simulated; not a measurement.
{"series": "Knocking Hf, kicked with any ligands of its own, off amorphous HfO₂ with 6.7 OH per nm², along the normal, after a modification (8 in the cell, or 6.7 per nm²)", "what_changes": "the modifier, and with it the site", "about": "These values are gathered from the members' own records, and the series may have further members that aren't given here. A pair of members is compared in the methods that have both. The methods disagree on it if two put it in opposite orders, each by more than any stated margin, and it's otherwise too close to tell if one is within that margin. Signs are counted likewise. A percentage is null where the mean size is within the margin. Agreement between methods doesn't show that they're right.", "quantities": [{"quantity": "the least kick that takes it off, in eV", "methods_and_checks": ["Molecular dynamics in r²SCAN in VASP, on few k-points, with each threshold found to within 3%. Where surfaces are compared, each has one site, chosen for its few bonds to the host, and beside a foreign atom if any is. It needn't be the easiest site. A group's atoms all get the same velocity, and the threshold for a recoil of just one of them could be quite different. A sample was searched again in other functionals. Three thresholds in r²SCAN were checked against electron-beam damage. A threshold's largest part is the energy to free an atom, which was checked by 24 elements' cohesive energies, without zero-point or spin–orbit terms. In r²SCAN those are a mean of 0.36 eV (6%) off, and the differences between elements 0.51 eV (25%), of which 94% have the right sign. The three thresholds meet the marks that were set beforehand, and those differences miss theirs, of 20%. Neither check has a surface of this sort, so it's unchecked."], "members": [{"member": "OH replaced by Br: HfBr₂ from atom 63, with 3 bonds to Br and O", "note": "HfBr₃O leaves. Its own record lists doubts.", "r²SCAN": 11.2}, {"member": "OH replaced by Cl: HfCl from atom 63, with 5 bonds to Cl and O", "note": "HfCl₂O leaves. Its own record lists doubts.", "r²SCAN": 15.0}, {"member": "OH replaced by F: HfF from atom 63, with 5 bonds to F and O", "note": "HfF₃O leaves.", "r²SCAN": 16.6}, {"member": "added HCl: HfCl₃(OH₂) from atom 63, with 2 bonds to O", "note": "HfCl₃(OH)(OH₂) leaves. Its own record lists doubts.", "r²SCAN": 4.82}, {"member": "added HF: HfF from atom 79, with 6 bonds to F and O", "note": "HfF₃O leaves. Its own record lists doubts.", "r²SCAN": 21.5}]}, {"quantity": "the frozen removal energy, in eV", "methods_and_checks": ["In VASP, on few k-points. The energy to take the kicked atoms far away with every atom frozen, theirs and the slab's, as single points on the r²SCAN structure. The slab and the free atoms are each neutral, and each the lowest that a few starting spins led to. The other methods start from r²SCAN's electronic states, and only rVV10 has long-range dispersion. Nothing relaxes, so it's more than a desorption energy. It can't be measured."], "members": [{"member": "OH replaced by Br: HfBr₂ from atom 63, with 3 bonds to Br and O", "note": "Its own record lists doubts.", "r²SCAN": 11.63, "r²SCAN+rVV10": 12.07, "PBEsol": 11.66, "RPBE": 10.11, "HSE06": 11.54}, {"member": "OH replaced by Cl: HfCl from atom 63, with 5 bonds to Cl and O", "note": "Its own record lists doubts.", "r²SCAN": 17.8, "r²SCAN+rVV10": 18.1, "PBEsol": 17.88, "RPBE": 15.93, "HSE06": 17.73}, {"member": "OH replaced by F: HfF from atom 63, with 5 bonds to F and O", "r²SCAN": 20.04, "r²SCAN+rVV10": 20.31, "PBEsol": 19.75, "RPBE": 17.78, "HSE06": 20.33}, {"member": "added HCl: HfCl₃(OH₂) from atom 63, with 2 bonds to O", "note": "Its own record lists doubts.", "r²SCAN": 9.13, "r²SCAN+rVV10": 9.75, "PBEsol": 9.05, "RPBE": 7.17, "HSE06": 8.87}, {"member": "added HF: HfF from atom 79, with 6 bonds to F and O", "note": "Its own record lists doubts.", "r²SCAN": 20.89, "r²SCAN+rVV10": 21.3, "PBEsol": 20.48, "RPBE": 18.13, "HSE06": 20.91}], "agreement": {"margin": 0.1, "all methods": {"on_each_member's_sign": {"agree": 5, "disagree": 0}, "on_each_pair's_order": {"agree": 10, "disagree": 0}}, "r²SCAN+rVV10 against r²SCAN": {"on_each_member's_sign": {"agree": 5, "disagree": 0}, "on_each_pair's_order": {"agree": 10, "disagree": 0}, "mean_difference": 0.408, "mean_absolute_difference_as_percent_of_the_mean_size": 2.6, "mean_absolute_difference_in_changes_between_members_as_percent_of_their_mean_size": 2.6}, "PBEsol against r²SCAN": {"on_each_member's_sign": {"agree": 5, "disagree": 0}, "on_each_pair's_order": {"agree": 10, "disagree": 0}, "mean_difference": -0.134, "mean_absolute_difference_as_percent_of_the_mean_size": 1.1, "mean_absolute_difference_in_changes_between_members_as_percent_of_their_mean_size": 4.1}, "RPBE against r²SCAN": {"on_each_member's_sign": {"agree": 5, "disagree": 0}, "on_each_pair's_order": {"agree": 10, "disagree": 0}, "mean_difference": -2.07, "mean_absolute_difference_as_percent_of_the_mean_size": 13.0, "mean_absolute_difference_in_changes_between_members_as_percent_of_their_mean_size": 9.0}, "HSE06 against r²SCAN": {"on_each_member's_sign": {"agree": 5, "disagree": 0}, "on_each_pair's_order": {"agree": 10, "disagree": 0}, "mean_difference": -0.022, "mean_absolute_difference_as_percent_of_the_mean_size": 0.9, "mean_absolute_difference_in_changes_between_members_as_percent_of_their_mean_size": 3.8}}}]}